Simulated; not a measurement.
{"formula": "La3Ni4Al7", "space_group": "C2/m", "property": "optical response and colour of a metal", "method": {"name": "r²SCAN", "program": "dft", "known_error": "In our tests on 21 metals, its reflectance near 633 nm missed the measured one by 4 percentage points in the median, but by 19 to 28 in copper, TiN and AuAl₂, and in an earlier test by 38 in VN."}, "notes": ["The spectrum is that of independent particles, without local fields or spin–orbit coupling. The free electrons' damping isn't calculated, but taken as 0.1 eV. The transitions between bands are smeared by 0.1 eV, and their lifetimes, which would smooth peaks and dips, are left out.", "A reflectance is a flat surface's at normal incidence, and the colour is that of its mirror reflection in daylight. They and ε are means over polarisations. The film is free-standing and has that mean ε, and the sunlight is AM1.5G. The sphere is far smaller than the wavelength, and a value for a range is a mean over photon energy.", "r²SCAN misplaces the f levels of La, so the transitions from or to them are unreliable.", "The lowest plasmon is taken as the first energy at which ε₁ rises through zero with an ε₂ under 2, or under 5 if that zero is sharp. The strongest peak of energy loss can lie far higher. Over 8 eV ε₁ often grazes zero, so the plasmon can be many eV wide, and another zero could have counted. Its energy hasn't been tested against measurement."], "structure": {"cell": {"a": 15.413, "b": 4.197, "c": 9.608, "beta": 124.59}, "sites": [["La", "2a", 0, 0, 0], ["La", "4i", 0.3043, 0, 0.3016], ["Ni", "4i", 0.1136, 0, 0.8374], ["Ni", "4i", 0.3373, 0, 0.7095], ["Al", "2c", 0, 0, 0.5], ["Al", "4i", 0.1527, 0, 0.4205], ["Al", "4i", 0.3177, 0, 0.9855], ["Al", "4i", 0.4944, 0, 0.7098]], "relaxed_in": "r²SCAN", "starting_structure": "a guess, made by putting other elements into a known structure and scaling its cell"}, "values": {"unscreened_plasma_energy_of_free_electrons_eV": 2.94, "least_unscreened_plasma_energy_over_polarisations_eV": 2.07, "polarisation_of_plasmon_and_onset": "in the direction in which the crystal conducts best", "lowest_plasmon_eV": 14.11, "interband_onset_eV": null, "reflectance_percent": {"450 nm": 52, "550 nm": 55, "633 nm": 60, "650 nm": 60}, "permittivity_at_633_nm": {"ε1": -6.1, "ε2": 19}, "interband_ε2": {"0.5 eV": 75, "0.75 eV": 54, "1 eV": 52, "1.25 eV": 44, "1.5 eV": 32, "2 eV": 19, "3 eV": 14, "5 eV": 8.9}, "plasmonic_quality_−ε1/ε2_at_633_nm": 0.31, "colour_CIELAB": {"L*": 80, "a*": 2, "b*": 3, "C*": 4}, "sunlight_absorbed_by_an_opaque_piece_percent": 38, "daylight_through_a_10_nm_film_percent": 25, "width_of_hyperbolic_range_eV": 0.0, "absorption_of_a_small_sphere_in_water_um2_per_um3": {"400 to 700 nm": 16, "700 to 1350 nm": 4.1}, "mean_interband_ε2_from_800_to_2500_nm": 50}, "ground_state": {"method": "r²SCAN", "program": "dft", "energy_above_hull_meV_per_atom": 117, "magnetic_order": "none"}, "notes_on_the_results": {"notes": ["The free electrons' plasma energy is 2.94 eV (4.0 along b, 2.4 at 18° from a and 2.1 at 53° from c). The plasmon is given for light polarised in the direction in which the crystal conducts best. With the transitions between bands, the lowest plasmon lies at 14.11 eV, where that polarisation's ε₁ rises through zero and ε₂, with the free electrons' part, is 0.44.", "For light polarised in the direction in which the crystal conducts best, the ε₂ of the transitions between bands is already over 1 at 0.3 eV, the lowest energy that is looked at, so no onset is given. A clear window, in which it stays under 1 just above the plasmon, is looked for only where the plasmon lies under 5 eV.", "At 633 nm, depending on the polarisation, the reflectance runs from 56 to 64%, a contrast of 8 points.", "The absorption of a small sphere of it in water has no strong, clear peak between 0.5 and 5 eV, but rises to 59 μm² per μm³ by 5 eV. The sphere's plasmon needs ε₁ near −3.5 and a small ε₂.", "From 0.3 eV, the lowest energy that is looked at, to 1.23 eV, ε₁ is negative for one polarisation and positive for another, and that is the widest of several such stretches. But to count as hyperbolic it has to be larger in size than ε₂ in both, and no such range is 0.05 eV wide. Within that stretch it comes nearest at 0.72 eV, where ε is −19 + 55i along b and 19 + 55i at 14° from c."]}, "run_times": {"this_property": ["r²SCAN single point with independent-particle optics (14 atoms, 288 k-points, 196 bands, k·p interpolation between the k-points): 73 s on 16 vCPUs (AMD EPYC)."]}}